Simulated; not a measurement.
{"property": "core-level binding energies and their shifts (XPS)", "surface": "α-cristobalite SiO₂(101) with 4.9 single silanols per nm²", "species": "What this step leaves on the surface.", "step": "Co-reactant's ligand exchange, on α-cristobalite SiO₂(101) with 4.9 single silanols per nm²: first RuCp₂ binds at O–H and loses Cp as CpH; and in this step H₂O replaces the grafted group's Cp with OH, releasing CpH, helped by one H₂O from the gas, which passes the proton on", "equation": "O–Ru(C₅H₅)* + H₂O + H₂O → O–Ru(OH)* + CpH + H₂O", "notation": "A star marks what is bound to the surface. The atoms before a grafted atom count the surface's hydrogens that its ligands have taken, and it may be bonded to more. Cp is cyclopentadienyl. Energies from the gas include the helping molecule's own adsorption.", "molecules": ["RuCp₂, bis(cyclopentadienyl)ruthenium", "H₂O, water", "CpH, cyclopentadiene"], "structure_from": "r²SCAN+rVV10 in our DFT code relaxed it, after a search with a learned potential. In that functional the step's energy is +2.20 eV, where a negative one is downhill. That doesn't show that the step occurs, and the product may have lower forms.", "series": ["Core levels after a step on α-cristobalite SiO₂(101) with 4.9 single silanols per nm²: first M(C₅H₅)₂ binds at O–H and loses Cp as CpH; and in this step H₂O replaces the grafted group's Cp with OH, releasing CpH, helped by one H₂O from the gas, which passes the proton on, changing the central atom M"], "slab": "The slab was cut from the bulk crystal, with two sheets of tetrahedra. Its lowest layers are held at the bulk's places, and their cut bonds are capped with H. Its top was annealed with the learned potential PET-MAD-S 1.6, and r²SCAN+rVV10 then chose among several forms. Here its cell has 65 O, 32 Si, 16 H and Ru in all, on 1.63 nm², which makes 0.61 of the added species per nm².", "definition": "A binding energy is the energy that takes one electron out of that atom's core shell, with the other electrons relaxed and the nuclei held, as in the main line of an X-ray photoelectron spectrum (XPS). It counts from the clean face's vacuum level, with the substrate's own lines held where they are on the clean face, as spectra are aligned in practice. A measured spectrum counts from the sample's Fermi level, and so lies several eV lower, so it's the distances between the lines here, the substrate's included, that compare with one. A shift is this line less the other, so that a positive one is a higher binding energy. Its initial-state part is the change in the depth of the shell's Kohn–Sham level without a hole, and its final-state part is the rest, which is negative where the hole is better screened. Satellites, multiplets and vibrations are left out.", "method": "Plane-wave PAW DFT in VASP 6.6.1, in r²SCAN, HSE06 and PBEsol, all on that one structure, with a cutoff of 450 eV, real-space projectors, Gaussian smearing of 0.05 eV, the Γ point, and the Coulomb kernel cut off across the vacuum. The PAW files are O, Si_GW, H and Ru. Each energy is the difference of two self-consistent total energies, with and without the hole (ΔSCF). The hole is spherical and has no spin, and the rest of the core is frozen. The runs are spin-polarised, with the total moment held at 4 μB. The electron leaves the slab. Our own classical correction turns the thin slab, with a hole in every cell, into a thick solid with one hole. It treats the hole as a charge in a layered dielectric (after Komsa and Pasquarello, Phys. Rev. Lett. 110, 095505, 2013), whose permittivity is the slab's own answer to a field in r²SCAN. With a hole the bands' fillings are held, with few or no empty bands, so VASP's warnings of too few bands and of their order are expected. The energy is minimised until a step gains under 3 meV, or for at most 21 steps (twice, if those still gain over 30), in PBEsol from the ground state's orbitals, and then in each other functional from the last one's. That aims at the state which grows out of the ground state, though where the hole pulls an empty level down, electrons can drift into it. Charges are Bader's, from critic2, and count the hole's own. They're only a rough guide to a shift, since a hole makes its atom's basin swell, and the border between two atoms of one element moves easily. So a species' gain of Bader electrons overstates what the hole draws from the slab, most of all where its atom is bonded to the surface. A bond here is a distance within about 0.4 Å of the sum of two covalent radii.", "scale": "The calculation gives only differences, so each functional is made to match one measured line of each element, which no shift depends on: Ru 3d5/2 at 280 eV from the Fermi level in ruthenium (as given by the X-Ray Data Booklet), with HSE06 made to match r²SCAN on RuCp2 gas instead; O 1s at 539.9 eV in H2O gas (as given by Ozaki et al., 2016); Si 2p3/2 at 107.1 eV in SiH4 gas (our estimate from the 107.3 eV that Ozaki et al., 2016 give for Si 2p, which we take for the doublet's centre). ", "known_errors": "Our lab check was on OH, water and small molecules on oxides, half of them on TiO₂. r²SCAN missed 14 measured shifts between two lines of one element in one sample by 0.30 eV on average, or 11% of their mean size (HSE06 by 0.31 eV and PBEsol by 0.29 eV), and by 1.1 at most, and had the right sign in 14 of the 14 of 0.2 eV or more. It missed 4 distances between lines of unlike elements by 0.34 eV on average, or 0.16% (HSE06 by 0.26 eV and PBEsol by 0.53 eV), and by 0.5 at most. That met our own marks. It had no case like this one, with such a species on this sort of substrate, so these values' errors may be larger. A transition metal's own line in a compound is less sure: r²SCAN missed 6 measured shifts of Ti, Cr, Fe and Co between gases by 0.45 eV on average, or 18% (HSE06 by 0.30 eV). The scale of Ru is set in a metallic crystal, and carries over to other materials less well. On such scales r²SCAN's binding energies of gases were off from measurements by -0.1 to +0.1 eV for Sn, -1.2 to -0.3 eV for Ti, -1.1 to -0.3 eV for Cr, +0.3 to +0.4 eV for Fe and +0.2 to +0.9 eV for Co (at most 0.3%), and no other element was tested. A distance between such a line and another element's has that error too, and shifts between like compounds should be surer. On the molecules by which we chose the PAW files, r²SCAN's shifts differed on average from those of all-electron PySCF, whose whole core relaxes, by 0.34 eV for Ru (5%; 3 molecules; 0.07 eV in the final-state part alone), 0.03 eV for O (2%; 8 molecules; 0.05 eV in the final-state part alone) and 0.18 eV for Si (7%; 6 molecules; 0.11 eV in the final-state part alone). In tests on a few insulators and semiconductors, a line moved by 0.03 eV on average and 0.16 at most with the holes twice as far apart, at the same coverage (21 holes, in PBEsol); by 0.03 eV on average and 0.10 at most with a thicker slab (9 holes, in PBEsol); by 0.01 eV on average and 0.08 at most with a finer k-mesh (15 holes, in PBEsol); by 0.03 eV on average and 0.13 at most with a cutoff of 600 eV and exact projectors (9 holes, in r²SCAN). Between our thin slabs of one compound, the distance of the substrate's own lines from each other varies by up to about 0.4 eV (0.7 in SrTiO₃). No shift of a surface species from a free molecule was checked against measurements, and such a one also has the error of the face's vacuum level. The lines are for this coverage, and include the field of the species in the other cells. In three PBEsol tests outside metals, a quarter of the coverage moved a line by 0.14 to 0.37 eV, or 14 to 27% of the species' change to the vacuum level. A line also depends on its structure: bonds 0.02 Å shorter moved one molecule's Hf 4f by 0.22 eV.", "substrate": {"about": "Its own lines are of a hole on one atom near the clean slab's middle, which is only 4 Å under its outermost atoms, moved by their initial-state shifts to the mean of that element's atoms there.", "binding_energy_eV": {"Si 2p3/2": {"r²SCAN": 108.64, "HSE06": 108.69, "PBEsol": 108.4}, "O 1s": {"r²SCAN": 537.97, "HSE06": 537.95, "PBEsol": 537.94}}, "electronic_permittivity_in_the_slab's_middle_in_r²SCAN": 2.2, "change_of_the_vacuum_level_from_the_clean_face's_in_r²SCAN_eV": -0.05}, "lines": [{"line": "Ru 3d5/2", "atom": "Ru1", "which_is": "Ru in HORu, bonded to O, and to O of the surface", "atoms_like_it_with_itself": 1, "bond_lengths_ang": {"O": [1.95], "surface O": [1.94]}, "height_over_the_clean_face's_outermost_heavy_atom_ang": 0.6, "doubt": "Its energy was slow to settle, probably as electrons drifted into a level that the hole pulls down. So every functional's value may include some or all of that transfer, and a measured line may be split, or lie higher. The atom has a moment, so its measured line is split by the hole's spin, and this is only about the mean of those parts. The functionals differ by over 1 eV, which is far more than usual.", "binding_energy_eV": {"r²SCAN": 288.35, "HSE06": 288.79, "PBEsol": 287.77}, "shifts": [{"from": "free RuCp2's Ru bonded to 10 C", "eV": {"r²SCAN": 2.58, "HSE06": 3.02, "PBEsol": 2.05}, "initial-state_part_in_r²SCAN_eV": 2.19, "final-state_part_in_r²SCAN_eV": 0.39}], "in_r²SCAN": {"bader_charge_without_and_with_the_hole_e": [1.17, 1.19], "species'_gain_of_bader_electrons_with_the_hole": 0.67, "moment_without_and_with_the_hole_muB": [3.29, 2.49], "correction_for_the_hole's_images_already_included_eV": 2.04}}, {"line": "O 1s", "atom": "O2", "which_is": "O in HORu, bonded to H and Ru", "atoms_like_it_with_itself": 1, "bond_lengths_ang": {"H": [0.96], "Ru": [1.95]}, "hydrogen_bonds": ["accepted from O, 1.74 Å from the H"], "height_over_the_clean_face's_outermost_heavy_atom_ang": 1.5, "binding_energy_eV": {"r²SCAN": 536.98, "HSE06": 536.95, "PBEsol": 537.09}, "shifts": [{"from": "the substrate's own line", "eV": {"r²SCAN": -0.99, "HSE06": -1.01, "PBEsol": -0.85}, "initial-state_part_in_r²SCAN_eV": -0.61, "final-state_part_in_r²SCAN_eV": -0.38}, {"from": "free H2O's O bonded to 2 H", "eV": {"r²SCAN": -2.92, "HSE06": -2.95, "PBEsol": -2.81}, "initial-state_part_in_r²SCAN_eV": -0.02, "final-state_part_in_r²SCAN_eV": -2.9}], "in_r²SCAN": {"bader_charge_without_and_with_the_hole_e": [-1.2, -0.77], "species'_gain_of_bader_electrons_with_the_hole": 0.28, "moment_without_and_with_the_hole_muB": [0.14, 0.03], "correction_for_the_hole's_images_already_included_eV": 2.16}}, {"line": "O 1s", "atom": "O3", "which_is": "surface O bonded to Si, and to Ru of the species", "atoms_like_it_with_itself": 1, "bond_lengths_ang": {"Si": [1.59], "species Ru": [1.94]}, "height_over_the_clean_face's_outermost_heavy_atom_ang": -0.3, "binding_energy_eV": {"r²SCAN": 536.4, "HSE06": 536.37, "PBEsol": 536.55}, "shifts": [{"from": "the substrate's own line", "eV": {"r²SCAN": -1.57, "HSE06": -1.58, "PBEsol": -1.4}, "initial-state_part_in_r²SCAN_eV": -0.83, "final-state_part_in_r²SCAN_eV": -0.74}], "in_r²SCAN": {"bader_charge_without_and_with_the_hole_e": [-1.39, -0.81], "moment_without_and_with_the_hole_muB": [0.14, 0.04], "correction_for_the_hole's_images_already_included_eV": 2.02}}], "agreement_of_the_functionals": {"shifts_whose_sign_they_agree_on": 4, "shifts_whose_sign_they_disagree_on": 0, "their_mean_span": "0.37 eV, or 18% of the shifts' mean size"}, "clean_face's_top_atoms'_binding_energies_in_r²SCAN_eV": ["O bonded to H and Si, 0.3 Å deep: 538.52", "O bonded to 2 Si, 1.3 Å deep: 538.13", "O bonded to 2 Si, 1.9 Å deep: 538.04", "O bonded to 2 Si, 2.9 Å deep: 537.98"], "structure": {"about": "In Å, with z along the outward normal. The atoms with lines are numbered, and the rest of the species and the slab's nearest atoms follow.", "cell_ang": [[12.857, 0.0, 0.0], [-2.052, 12.692, 0.0], [0.0, 0.0, 20.0]], "atoms": ["Ru1 0.00 0.00 0.00", "O2 0.70 1.58 0.89", "O3 -1.04 -1.36 -0.90", "H 1.63 1.73 1.07", "Si -1.23 -1.89 -2.39", "H -0.59 2.47 0.12", "O -0.36 -3.24 -2.61", "O -1.36 2.49 -0.48", "O -0.73 -0.77 -3.47", "O 2.44 -0.95 -0.59", "O -2.76 -2.31 -2.74", "O 1.27 0.58 -2.34", "H 2.51 -1.91 -0.55", "Si 2.65 -0.23 -2.04", "Si 0.09 0.62 -3.48"]}, "run_times": ["the ground state of a slab in VASP, in PBEsol and then r²SCAN and then HSE06, with its answer to a field (114 atoms): 1,954 s on 16 vCPUs (AMD EPYC).", "a core hole of a slab in VASP, in PBEsol and then r²SCAN and then HSE06, 3 runs (114 atoms): 969 to 1,341 s each on 16 vCPUs (AMD EPYC, Intel Xeon)."]}